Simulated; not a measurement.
{"formula": "YRuGa", "space_group": "Pnma", "property": "Bader charges", "method": {"name": "r²SCAN, with Bader's analysis of the density", "program": "our DFT code", "known_error": "In our tests on over 100 crystals, our DFT code's and VASP's mean charges of an element differed by 0.01 e in the median, and by about 0.3 e at most, in perchlorates, where our DFT code's match a calculation with all the electrons."}, "notes": ["A Bader charge is not an oxidation state: in a salt it's usually smaller, and in an alloy it also counts how the atoms share the space.", "Our own script averages the atoms' charges, and gives any maximum of the density on a bond between two like atoms of a non-metal or metalloid to those atoms.", "Electrons between the atoms, as in an electride, count as an atom's unless the density has a maximum there."], "values": {"mean_charges_e": {"Y": 1.61, "Ru": -1.32, "Ga": -0.29}, "mean_basin_volumes_Å3": {"Y": 15.6, "Ru": 23.6, "Ga": 17.6}}, "structure": {"cell": {"a": 7.171, "b": 4.477, "c": 7.084}, "sites": [["Y", "4c", 0.0191, 0.25, 0.1962], ["Ru", "4c", 0.3403, 0.25, 0.9358], ["Ga", "4c", 0.1955, 0.25, 0.6041]], "relaxed_in": "r²SCAN", "starting_structure": "a calculated one from the Open Quantum Materials Database"}, "ground_state": {"method": "r²SCAN", "program": "our DFT code", "energy_above_hull_meV_per_atom": 0, "magnetic_order": "none"}, "run_times": {"this_property": ["Our DFT code, r²SCAN single point with Bader charges (12 atoms, 400 k-points): 14 s on 16 vCPUs (AMD EPYC)."]}}